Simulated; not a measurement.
{"formula": "C10H8I3N2Sb", "space_group": "P-1", "property": "refractive index and optical absorption", "method": {"name": "r²SCAN+rVV10 by independent particles, moved to HSE06's gap, without excitons, local fields, phonons or spin–orbit coupling", "program": "dft", "known_error": "In our tests on 54 crystals with direct gaps over 1.2 eV, it missed the refractive index measured below the gap by 3% on average, while Abbe numbers were about a quarter too high, and absorption near the edge was often only half the measured."}, "notes": ["Local fields would lower the index and the absorption most for light polarised perpendicular to its chains. If p, d or f levels of Sb and I form a band edge, spin–orbit coupling mixes them, which can brighten a weak or forbidden transition, though not one that parity forbids, and can shrink the spread between polarisations.", "The onsets share the error of HSE06's gap. In our tests on 150 semiconductors to which it gave 1 to 4 eV, HSE06 missed the measured gap by 0.3 eV on average, and was up to about 1 eV too narrow in ionic ones.", "Coordinates of k are in the reciprocal axes of the conventional cell.", "The remaining notes are on the crystal's structure and ground state.", "The gap in r²SCAN+rVV10 is typically 20 to 30% too narrow, by our tests.", "With spin–orbit coupling a gap in r²SCAN+rVV10 is usually too narrow, so it needn't be nearer the real one than the gap without."], "caution": "Some of these results are doubtful; see the notes after them.", "structure": {"cell": {"a": 7.597, "b": 10.021, "c": 10.783, "alpha": 117.72, "beta": 90.38, "gamma": 95.56}, "sites": [["N", "2i", 0.1361, 0.1234, 0.2861], ["N", "2i", 0.2725, 0.3111, 0.7473], ["H", "2i", 0.068, 0.7641, 0.7326], ["H", "2i", 0.095, 0.3359, 0.6155], ["H", "2i", 0.1297, 0.4493, 0.271], ["H", "2i", 0.2939, 0.5303, 0.588], ["H", "2i", 0.319, 0.5083, 0.1394], ["H", "2i", 0.3564, 0.0261, 0.3051], ["H", "2i", 0.4292, 0.7715, 0.6898], ["H", "2i", 0.4668, 0.3003, 0.8763], ["Sb", "2i", 0.0546, 0.0979, 0.7367], ["C", "2i", 0.0746, 0.2406, 0.279], ["C", "2i", 0.186, 0.3589, 0.2804], ["C", "2i", 0.226, 0.3749, 0.6686], ["C", "2i", 0.3113, 0.1227, 0.2995], ["C", "2i", 0.3376, 0.4835, 0.654], ["C", "2i", 0.3692, 0.3571, 0.2898], ["C", "2i", 0.4309, 0.2378, 0.3034], ["C", "2i", 0.4329, 0.3543, 0.8139], ["C", "2i", 0.4469, 0.5388, 0.1964], ["C", "2i", 0.4934, 0.4722, 0.2784], ["I", "2i", 0.1417, 0.7085, 0.0293], ["I", "2i", 0.242, 0.8614, 0.4801], ["I", "2i", 0.288, 0.0599, 0.9177]], "relaxed_in": "r²SCAN+rVV10", "starting_structure": "a measured one from the Crystallography Open Database"}, "values": {"refractive_index_at_long_wavelengths": 2.15, "electronic_permittivity": 4.61, "refractive_index_at_589_nm": 2.33, "refractive_index_at_589_nm_by_polarisation": {"at 37° from b": 2.16, "at 24° from c": 2.32, "at 32° from a": 2.48}, "birefringence_at_long_wavelengths": 0.208, "birefringence_at_589_nm": 0.319, "abbe_number": null, "onset_of_direct_absorption_at_1_per_μm_eV": 2.43, "onset_above_band_gap_eV": 0.15, "onset_of_direct_absorption_at_10_per_μm_eV": 3.34, "direct_absorption_at_589_nm_per_μm": 0, "efficiency_of_an_ideal_solar_cell_0.5_μm_thick_by_direct_absorption_percent": 12.9}, "ground_state": {"method": "r²SCAN+rVV10", "program": "dft", "energy_above_hull_meV_per_atom": 220, "magnetic_order": "none"}, "notes_on_the_results": {"notes": ["Every transition is moved up by 0.58 eV, which makes the least direct gap 2.34 eV, as in HSE06. The band gap in HSE06 is 2.28 eV, and without phonons nothing is absorbed between the two.", "The transition across r²SCAN+rVV10's least direct gap, at the zone-boundary point k = (0.5, −0.5, 0), is forbidden or nearly so: its Kane energy 2|p|²/m is under 0.01 eV. The first transition at that point whose mean Kane energy is 1 eV or more lies 1.08 eV higher.", "Some polarisation reaches 1 per μm at 2.40 eV, and at 2.93 eV all of them do, a spread of 0.53 eV. The first polarisation lies nearly perpendicular to the bc plane and the last at 41° from a, 38° apart.", "Up to 9 eV, the mean ε₂, smoothed by 0.1 eV, has peaks of 4.6 at 3.8 eV, 8.1 at 4.8 eV, 4.1 at 6.3 eV and 3.5 at 8.0 eV.", "The mean index rises by 0.1889 from 656 to 486 nm, for an Abbe number of 7.0, which doesn't count, since the crystal absorbs at or near those wavelengths.", "Sunlight (AM1.5G) offers 9.3 mA/cm² above the band gap of 2.28 eV, of which a film 500 nm thick on a mirror, with no reflection at its front, absorbs 7.1 by direct transitions. With only the radiative loss of a perfect absorber with that gap, a film's efficiency would be 12.9%.", "Spin–orbit coupling, which is left out, narrows the least direct gap by 0.13 eV, and may move the onsets by as much."]}, "run_times": {"this_property": ["HSE06 single point with band energies (48 atoms, 12 k-points, bands at 4 k-points): 39 s on 32 vCPUs (AMD EPYC).", "r²SCAN+rVV10 single point with independent-particle optics (48 atoms, 36 k-points, 274 bands, k·p interpolation between the k-points): 77 s on 16 vCPUs (AMD EPYC).", "r²SCAN+rVV10 single point with independent-particle optics (48 atoms, 36 k-points, 1 k-point for the optics, 69 empty bands): 41 s on 16 vCPUs (AMD EPYC).", "Together these used 52 vCPU-minutes."]}}